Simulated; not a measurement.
{"formula": "Pd5Au4", "space_group": "C2/m", "property": "orbital make-up of the electronic states", "method": {"name": "r²SCAN, with Löwdin's projections of the states", "program": "our DFT code", "known_error": "In our tests on 61 crystals, our DFT code and VASP agreed within 0.05 eV on a centre and 1 point on a share nine times in ten, but another choice of orbitals often changes a share by 10 to 60% of itself, and typically moves a centre by 0.1 eV, or by 0.3 for an early metal's d and 0.7 for a metal's p."}, "notes": ["Our DFT code projects the states on free atoms' orbitals, made orthogonal by Löwdin's method, and our own script averages over energy, so counts and shares are approximate.", "A shell's centre is the mean energy of the middle 80% of its filled states, over all its element's atoms, and its marks are the means around their 10% and 90% points. Its count includes its share of the bonds, so a formally empty shell has one too.", "Energies are from the Fermi level, and states are counted down to −12 eV. A shell may have gaps between its marks, so its centre is a mean and needn't be a level. Weight in a distant band can pull a mark far out, and the centre too.", "Densities of states are of both spins, and are converged to about 5%, except beside narrow peaks and in dips. Those at the Fermi level are averaged over about 0.1 eV, so beside a steep edge they take in its tail.", "The rest of the states lies in shells that aren't named, such as most elements' outer s, or in no orbital, as between the atoms. Most metals' empty p shells aren't projected on, so their neighbours' counts and shares take in part of that weight.", "These states are calculated without spin–orbit coupling, which would split Au 5d."], "structure": {"cell": {"a": 8.986, "b": 3.99, "c": 8.498, "beta": 108.59}, "sites": [["Pd", "2a", 0, 0, 0], ["Pd", "4i", 0.3328, 0, 0.1089], ["Pd", "4i", 0.3331, 0, 0.4438], ["Au", "4i", -0.0001, 0, 0.6671], ["Au", "4i", 0.3329, 0, 0.7802]], "relaxed_in": "r²SCAN", "starting_structure": "a calculated one from the Alexandria database"}, "values": {"filled_shells": {"Pd 4d": {"electrons_per_atom": 9.4, "centre_eV": -2.0, "lower_mark_eV": -4.6, "upper_mark_eV": -0.3}, "Au 5d": {"electrons_per_atom": 9.7, "centre_eV": -3.85, "lower_mark_eV": -5.5, "upper_mark_eV": -1.2}}, "states_at_the_fermi_level_per_eV_per_atom": 0.85, "mean_states_per_eV_per_atom_in_ranges_from_the_fermi_level": {"−1.5 to 0 eV": 1.8, "−0.3 to 0 eV": 1.81, "0 to 0.3 eV": 0.36, "0 to 1.5 eV": 0.29}, "shares_at_the_fermi_level_percent": {"Pd 4d": 79, "Au 5d": 14, "the rest": 7}, "states_at_the_fermi_level_per_eV_per_atom_of_its_element": {"Pd 4d": 1.21, "Au 5d": 0.27}}, "ground_state": {"method": "r²SCAN", "program": "our DFT code", "energy_above_hull_meV_per_atom": 6, "magnetic_order": "none"}, "notes_on_the_results": {"notes": ["Within 1.5 eV of the Fermi level the density of states, per eV and atom and averaged over about 0.1 eV, is highest (2.30) at −0.30 eV. Within 1.5 eV of the Fermi level it is lowest (0.26) at the upper end of that range."]}, "run_times": {"this_property": ["Our DFT code, r²SCAN single point with density of states (9 atoms, 10×10×10 k-mesh, 18×18×18 k-mesh for the density of states): 86 s on 16 vCPUs (AMD EPYC)."]}}